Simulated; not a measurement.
{"formula": "ScMg3Rh3", "space_group": "Cmmm", "property": "Bader charges", "method": {"name": "r²SCAN, with Bader's analysis of the density", "program": "our DFT code", "known_error": "In our tests on over 100 crystals, our DFT code's and VASP's mean charges of an element differed by 0.01 e in the median, and by about 0.3 e at most, in perchlorates, where our DFT code's match a calculation with all the electrons."}, "notes": ["Sites are numbered by element in the order of the structure's list, and are given only where an element's atoms differ by 0.05 e or more.", "A Bader charge is not an oxidation state: in a salt it's usually smaller, and in an alloy it also counts how the atoms share the space.", "Our own script averages the atoms' charges, and gives any maximum of the density on a bond between two like atoms of a non-metal or metalloid to those atoms.", "Electrons between the atoms, as in an electride, count as an atom's unless the density has a maximum there."], "structure": {"cell": {"a": 8.793, "b": 8.936, "c": 6.185}, "sites": [["Sc", "4i", 0, 0.2371, 0], ["Mg", "4g", 0.2494, 0, 0], ["Mg", "4h", 0.2512, 0, 0.5], ["Mg", "4j", 0, 0.2463, 0.5], ["Rh", "4k", 0, 0, 0.2527], ["Rh", "8m", 0.25, 0.25, 0.2512]], "relaxed_in": "r²SCAN", "starting_structure": "a calculated one from the Alexandria database"}, "values": {"mean_charges_e": {"Sc": 1.5, "Mg": 1.51, "Rh": -2.01}, "charges_of_unlike_sites_e": {"Rh1": -1.69, "Rh2": -2.16}, "mean_basin_volumes_Å3": {"Sc": 11.6, "Mg": 6.8, "Rh": 29.8}}, "ground_state": {"method": "r²SCAN", "program": "our DFT code", "energy_above_hull_meV_per_atom": 71, "magnetic_order": "none"}, "run_times": {"this_property": ["Our DFT code, r²SCAN single point with Bader charges (14 atoms, 360 k-points): 12 s on 16 vCPUs (Intel Xeon)."]}}